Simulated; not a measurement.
{"step": "Al(N(CH3)2)3* → Al(N(CH3)2)2* + N(CH3)2*", "face": "η₂-CuAl(001)", "about": "Part of a network of reactions for the thermal atomic layer deposition of CuAl on itself. The slab was cut from the crystal at rev-vdW-DF2's lattice (a = 12.064, b = 4.085, c = 6.914 Å), and is 11.3 Å thick, with its lowest 70% of atoms held and Al and Cu outermost. That cell is monoclinic, with β = 124.9°. In rev-vdW-DF2 it had the lowest surface energy of 43 endings of 6 low-index faces that aren't polar, each in its smallest cell, at chemical potentials midway between those of the film's equilibria with its two neighbouring solids. In rev-vdW-DF2's tests of this slab with Cl, CO and an adatom, a finer k-mesh than the energies' moved an energy of adsorption by up to 0.02 eV (1.6%), a wider cell (where the site was the same) by 0.01 eV (1.1%), and more held layers by 0.05 eV (3.6%), where the percentages are of those energies' mean size. The film is taken to be this form of the crystal, though it may grow in another, or be amorphous.", "method": "Plane-wave PAW DFT in our DFT code. rev-vdW-DF2 made the structures and vibrations, from starts that learned potentials proposed, and r²SCAN+rVV10, optB88-vdW and RPBE are single points on those structures. optB88-vdW is close kin to rev-vdW-DF2, so their agreement shows little, and RPBE has no dispersion, so it binds large fragments too weakly. A star marks what is adsorbed. Each fragment is alone in its cell on a clean face, where a film that grows is crowded and rough. Energies are electronic, with no zero-point energy unless they say so. The slab is Al72Cu66, with its lowest 96 atoms held, in a cell of 1.48 nm² by 30 Å, with a dipole correction. Its k-mesh is 2×2 shifted for structures and 3×3 shifted for energies, which are extrapolated from a Gaussian smearing of 0.2 eV. Each energy had a search for lower electronic states. rev-vdW-DF2's also tested for a magnet, and the other methods have spin only where it found one. Wavenumbers are with the slab held still, so by the reduced mass the stretch of a bond to one of its atoms is too low, by up to about half where that atom is much the lighter. Reactants and products are each at their lowest found, and apart, from runs that aren't among those timed here. For a metal complex that any cycle doses, a whole silane, H2, O2, O3 and N2O, that is only among the forms in which it lands from the gas. Free molecules and solids were relaxed in rev-vdW-DF2 too, in cells and meshes of their own, and each method has one cutoff for them and the slab. Atoms count as bonded within 1.22 times the sum of their covalent radii plus 0.1 Å, and hollows of different stacking aren't told apart.", "search": "The learned potential PET-MAD began 18 scans and 40 guesses with the bonds half made, and refined the lowest, which it also tried at 24 other places. Another learned potential climbed from 32 copies of the lowest tops. DFT tried 3 of the lowest paths, and a lower one may exist. Moves between sites and conformers are taken to be faster than the step. One calculator jumped between all these structures, which is the likely cause of any warning on its trajectory's energy.", "known_errors": ["Against 15 barriers of small molecules on Ru, Rh, Ir and NiAl, derived from measurements (three are those of functionals that match molecular beams, one of them RPBE), the mean absolute error was 0.41 eV (46% of the mean size) in rev-vdW-DF2, 0.50 (55%) in r²SCAN+rVV10, 0.35 (39%) in optB88-vdW and 0.16 (18%) in RPBE. On average rev-vdW-DF2 put the 7 from the gas 0.56 eV (77%) too low, the 5 splittings on the surface 0.29 eV (31%) too low and the 3 recombinations 0.28 eV (22%) too high. In rev-vdW-DF2, 29 differences between them of over 0.2 eV (0.87 on average) were 58% off, and 86% had the right sign. So rev-vdW-DF2 missed our pass mark (0.2 eV and 25%, with differences under 50% off and 85% right in sign). RPBE met it. Trends between faces are barely tested. No measured case had a halogen, a precursor or a large ligand, or was on Mo or a silicide.", "In all 26 whole reactions that were checked against tabulated enthalpies (of metal halides, carbonyls and RuO₄), all four methods put the way from the gaseous precursor to the film too far uphill, by a mean 1.6 to 1.9 eV a molecule (47% to 57% of the mean size). Their spread doesn't show this error, and how it's shared among the steps is unknown.", "A random 162 steps were searched again on PET-MAD alone, about three times as hard and from another seed. In rev-vdW-DF2 its top was over 0.1 eV lower (about 14% of a typical barrier) in 24, and that much higher in 11. Only 10 of the lower ones were converged saddles that lead to the products, and those were at most 0.5 eV lower.", "As a test of the program alone, VASP made r²SCAN+rVV10 single points on the same structures for 1099 steps of smaller fragments without spin. Its barriers differed from our DFT code's by a mean 0.004 eV (0.6% of their mean size), and by at most 0.03."], "outcome": "The top is a saddle that was converged on DFT's forces, with a negative curvature along its mode. DFT relaxations from its two sides gave the structures before and after it. Those could stop at 0.05 eV/Å, so either may be a shelf and no true minimum.", "top_above_the_reactants_eV": {"rev-vdW-DF2": 0.92, "r²SCAN+rVV10": 1.09, "optB88-vdW": 0.91, "RPBE": 0.78, "range": "0.31 eV, 34% of their mean size (0.18 eV without RPBE)"}, "top_above_the_free_molecule_eV": {"rev-vdW-DF2": -2.1, "r²SCAN+rVV10": -2.2, "optB88-vdW": -2.24, "RPBE": -0.56, "range": "1.68 eV, 95% of their mean size (0.14 eV without RPBE)", "signs": "agree"}, "reaction_energy_eV": {"rev-vdW-DF2": -0.33, "r²SCAN+rVV10": -0.21, "optB88-vdW": -0.31, "RPBE": -0.16, "range": "0.17 eV, 67% of their mean size (0.12 eV without RPBE)", "signs": "agree"}, "rates": {"about": "By transition-state theory, at kT/h over the highest in free energy of the top and the two sides, with no tunnelling, diffusion or count of equivalent paths. Where two fragments meet, a constant is per site, and is to be multiplied by both coverages. The adsorbate's atoms vibrate harmonically on a rigid slab, with imaginary modes and those under 50 cm⁻¹ raised to that, which understates the entropy of what is loosely bound.", "°C": [200, 300, 400], "forward": {"rev-vdW-DF2_zero_point_change_to_the_top_eV": -0.05, "rev-vdW-DF2_prefactor_over_the_top_at_300_°C_per_s": "1.9e+13", "log10_rate_constant_per_s": {"rev-vdW-DF2": [4.0, 5.6, 6.8], "r²SCAN+rVV10": [2.2, 4.2, 5.6], "optB88-vdW": [4.0, 5.7, 6.9], "RPBE": [5.5, 6.9, 7.9], "range": [3.3, 2.7, 2.3], "range_without_RPBE": [1.8, 1.5, 1.3]}}, "backward": {"rev-vdW-DF2_zero_point_change_to_the_top_eV": -0.07, "rev-vdW-DF2_prefactor_over_the_top_at_300_°C_per_s": "2.8e+14", "log10_rate_constant_per_s": {"rev-vdW-DF2": [1.8, 4.0, 5.6], "r²SCAN+rVV10": [1.3, 3.7, 5.3], "optB88-vdW": [2.0, 4.2, 5.8], "RPBE": [5.1, 6.8, 8.0], "range": [3.8, 3.1, 2.7], "range_without_RPBE": [0.7, 0.5, 0.5]}}, "from_the_gas": {"about": "Of an ideal gas that is trapped at every collision, and then either leaves or takes this step, on 15 sites a nm².", "collisions_per_site_and_s_at_10_Pa": [6400.0, 5800.0, 5400.0], "log10_chance_per_collision": {"rev-vdW-DF2": [0.0, 0.0, 0.0], "r²SCAN+rVV10": [0.0, 0.0, 0.0], "optB88-vdW": [0.0, 0.0, 0.0], "RPBE": [-0.3, -1.0, -1.6], "range": [0.3, 1.0, 1.6], "range_without_RPBE": [0.0, 0.0, 0.0]}}}, "in_rev-vdW-DF2": {"apart": {"Al(N(CH3)2)3*": "Al to 2 Al and 1 Cu; N to 1 Al (×2)", "Al(N(CH3)2)2*": "Al to 3 Al and 2 Cu; N to 1 Al (×2)", "N(CH3)2*": "N to 2 Al"}, "along_the_path": {"before": {"eV_against_the_top_on_the_structures_mesh": -0.91, "parting_Al1–N6_Å": 2.01, "bonded": "Al to 2 Al and 1 Cu; N to 1 Al (×2)"}, "top": {"eV_against_the_top_on_the_structures_mesh": 0.0, "parting_Al1–N6_Å": 3.56, "bonded": "Al to 1 Al and 1 Cu; N to 1 Al (×2)"}, "after": {"eV_against_the_top_on_the_structures_mesh": -0.3, "parting_Al1–N6_Å": 4.08, "bonded": "Al to 1 Al and 1 Cu; N to 2 Al; N to 1 Al"}}, "at_the_top": {"bonds_to_the_slab_Å": {"Al1–Cu(s)": [2.3], "Al1–Al(s)": [2.79], "N6–Al(s)": [1.9], "N15–Al(s)": [2.05]}, "own_bonds_Å": {"C2–N6": 1.45, "N6–C7": 1.46, "Al1–N15": 1.96, "C11–N15": 1.48, "N15–C16": 1.48, "Al1–N24": 1.79, "C20–N24": 1.45, "N24–C25": 1.46}, "bader_charge_e": -0.55, "bader_charges_e": {"Al1": 1.95, "C2": 0.34, "N6": -1.36, "C7": 0.33, "C11": 0.29, "N15": -1.5, "C16": 0.28, "C20": 0.36, "N24": -1.41, "C25": 0.34}, "work_function_eV": {"clean": 4.1, "with_it": 3.46}, "d_band_centre_of_the_bonded_atoms_when_clean_eV": -3.42, "largest_move_of_a_slab_atom_Å": 0.54, "wavenumbers_cm-1": "88i 37 64 67 74 90 97 111 116 161 175 178 192 195 215 219 234 244 250 256 260 274 287 292 352 377 444 482 501 642 882 928 970 1016 1032 1048 1067 1074 1077 1092 1110 1122 1129 1137 1154 1203 1210 1256 1375 1382 1391 1396 1397 1407 1412 1416 1417 1419 1423 1430 1434 1436 1447 1452 1454 1466 2829 2848 2859 2864 2877 2886 2886 2893 2894 2899 2908 2950 2951 2953 2956 2961 3008 3015", "structure_Å": "Al1 0.00 0.00 2.19; C2 3.74 0.17 2.70; H3 3.69 1.08 2.08; H4 4.76 0.10 3.12; H5 3.03 0.32 3.54; N6 3.40 -1.01 1.92; C7 3.39 -2.18 2.79; H8 4.37 -2.32 3.29; H9 3.16 -3.09 2.21; H10 2.63 -2.10 3.60; C11 -0.46 -2.87 2.94; H12 -1.04 -3.77 2.69; H13 -0.53 -2.71 4.03; H14 0.58 -3.05 2.66; N15 -0.99 -1.69 2.21; C16 -2.39 -1.46 2.62; H17 -2.46 -1.30 3.71; H18 -3.03 -2.32 2.34; H19 -2.79 -0.56 2.11; C20 -0.12 0.22 5.10; H21 -0.52 -0.79 5.01; H22 0.76 0.17 5.76; H23 -0.88 0.85 5.61; N24 0.23 0.76 3.80; C25 0.78 2.11 3.90; H26 1.05 2.50 2.90; H27 1.69 2.13 4.53; H28 0.04 2.81 4.34; Cu(s) 0.26 0.53 -0.04; Al(s) -0.61 -1.87 0.20; Al(s) 2.40 -0.91 0.32"}}, "notes": ["Whatever has over nine atoms other than H is in a wider cell than the rest. Each energy is taken against its own cell's clean slab."], "run_times": ["a search for a fragment's poses with the learned potential PET-MAD (166 atoms): 2,840 s on 16 vCPUs (AMD EPYC).", "a search for a step's saddles with the learned potential PET-MAD (166 atoms): 1,976 s on 16 vCPUs (Intel Xeon).", "rev-vdW-DF2 search for a saddle and its ends in our DFT code, with the learned potential PET-MAD choosing the steps (166 atoms): 1,967 s on 16 vCPUs (AMD EPYC).", "rev-vdW-DF2 relaxation of a slab in our DFT code (138 atoms): 83 s on 16 vCPUs (AMD EPYC).", "rev-vdW-DF2 single point on a slab in our DFT code, with a search for lower electronic states, 3 runs (138 to 166 atoms): 58 to 892 s each on 16 vCPUs (AMD EPYC, Intel Xeon).", "r²SCAN+rVV10 single point on a slab in our DFT code, with a search for lower electronic states, 2 runs (138 to 166 atoms): 311 to 354 s each on 16 vCPUs (AMD EPYC).", "optB88-vdW single point on a slab in our DFT code, with a search for lower electronic states, 2 runs (138 to 166 atoms): 238 to 338 s each on 16 vCPUs (Intel Xeon).", "RPBE single point on a slab in our DFT code, with a search for lower electronic states, 2 runs (138 to 166 atoms): 74 to 166 s each on 16 vCPUs (AMD EPYC, Intel Xeon).", "searches for saddles and their ends with a learned potential, and not DFT (166 atoms): 32 s on one shared H100.", "rev-vdW-DF2 force constants of an adsorbate by finite differences in our DFT code, 5 runs (166 atoms): 1,052 to 4,390 s each on 16 vCPUs (AMD EPYC, Intel Xeon)."]}